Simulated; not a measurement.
{"formula": "AuZn2", "space_group": "Pnma", "property": "relaxed structure and formation energy", "method": {"name": "r²SCAN", "program": "our DFT code", "known_error": "On alloys and other crystals with few anions or none in our tests, it missed measured formation enthalpies by 0.05 eV per atom and volumes by 1.5% on average. Its competing phases and elements may have used any of our builds. Put on one zero, their energies agreed within 0.13 meV per atom in nine of ten, but about one magnetic run in fifty ended in another state."}, "notes": ["A learned potential took the relaxation's first steps, and DFT finished it. No distortion of lower symmetry was looked for, except any that an order of spins or orbitals brings, so the crystal may be unstable against one.", "The values with spin–orbit coupling rest on a further run, with no atom moved. All the others leave it out. In our tests on six compounds, our DFT code and VASP differed by 0.01 eV per atom on average in the coupling's effect on the formation energy.", "The hull is built from a list of measured and predicted phases of these elements, in the same method. Most of those were relaxed by a learned potential and then loosely by DFT, which in a few left the potential's cell as it was.", "In our tests the cohesive energies of 22 transition metals missed by 0.4 eV per atom on average, and a compound carries its elements' errors in proportion.", "The states at the Fermi level are averaged over about 0.1 eV.", "A label such as Zn1 counts that element's sites, in the structure's order.", "The formation energy is relative to fcc Au and hcp Zn."], "structure": {"cell": {"a": 5.23, "b": 4.254, "c": 8.344}, "sites": [["Au", "4c", 0.2169, 0.25, 0.1537], ["Zn", "4c", 0.1085, 0.25, 0.8273], ["Zn", "4c", 0.1779, 0.25, 0.4771]], "relaxed_in": "r²SCAN", "before_relaxation": {"source": "a calculated one from the Alexandria database", "space_group": "Pnma", "cell": {"a": 5.17, "b": 4.406, "c": 8.421}, "sites": [["Au", "4c", 0.2052, 0.25, 0.1535], ["Zn", "4c", 0.126, 0.25, 0.826], ["Zn", "4c", 0.1757, 0.25, 0.4826]]}}, "values": {"formation_energy_eV_per_atom": -0.199, "energy_above_hull_meV_per_atom": 0, "cohesive_energy_eV_per_atom": 2.32, "band_gap_eV": 0.0, "states_at_fermi_level_per_eV_per_atom": 0.25, "unenhanced_sommerfeld_coefficient_mJ_per_K2_per_mol_of_atoms": 0.59, "density_g_per_cm3": 11.72, "volume_Å3_per_atom": 15.47, "magnetic_order": "none", "formation_energy_with_spin_orbit_eV_per_atom": -0.213, "band_gap_with_spin_orbit_eV": 0.0, "states_at_fermi_level_with_spin_orbit_per_eV_per_atom": 0.25, "dimensions_of_bonding": 3, "is_polar": false, "nearest_neighbours_Å": {"Au–Zn": 2.65, "Zn–Zn": 2.71}, "neighbours": {"Au": "10 Zn at 2.65 to 3.02 Å and 2 Au at 3.07 Å [anticuboctahedron]", "Zn1": "6 Zn at 2.71 to 2.94 Å and 5 Au (4 at 2.73 and 1 at 2.78 Å)", "Zn2": "5 Au (3 at 2.65, 1 at 2.71 and 1 at 3.02 Å) and 6 Zn at 2.71 to 2.94 Å"}, "lowest_mixture_of_other_formulas": [{"formula": "Au2Zn3", "space_group": "Cmcm", "share_of_atoms": 0.556, "formation_energy_eV_per_atom": -0.211, "structure_is_from": "Alexandria"}, {"formula": "AuZn3", "space_group": "Pm-3n", "share_of_atoms": 0.444, "formation_energy_eV_per_atom": -0.18, "structure_is_from": "the Materials Project"}], "energy_above_that_mixture_meV_per_atom": -2}, "notes_on_the_results": {"notes": ["Learned potentials relaxed some other structures of this formula and put them higher, and DFT didn't calculate them. The nearest is in space group P6_3/mmc, and is estimated to lie about 140 meV per atom higher.", "The relaxed crystal is itself among the listed phases, one built by analogy with a form of Mg₂Au.", "No lower state came from starting with parallel spins."]}, "run_times": {"relaxation_and_ground_state": ["The learned potential PET-MAD, first guess at the structure, which DFT may not use (12 atoms): 12 s on 4 vCPUs (Intel Xeon).", "Our DFT code, r²SCAN single point, 5 runs (12 atoms): from 12 s (180 k-points, light settings) to 32 s (480 k-points) on 4 vCPUs (Intel Xeon), summing to 1.9 min.", "Our DFT code, r²SCAN relaxation, 2 runs (12 atoms): 15 s (224 k-points, 6 steps) and 42 s (480 k-points, 8 steps) on 16 vCPUs (Intel Xeon).", "Our DFT code, r²SCAN single point with band energies (12 atoms, 252 k-points, bands at 240 k-points): 12 s on 16 vCPUs (AMD EPYC).", "Our DFT code, r²SCAN single point with density of states (12 atoms, 108 k-points, 864-point k-mesh for the density of states): 13 s on 16 vCPUs (Intel Xeon).", "Our DFT code, r²SCAN+SOC single point with density of states (12 atoms, 108 k-points, 864-point k-mesh for the density of states): 79 s on 16 vCPUs (Intel Xeon).", "Together these used 51 vCPU-minutes."]}}